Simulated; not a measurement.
{"formula": "Hf3O3N2", "space_group": "Cmcm", "property": "relaxed structure and formation energy", "method": {"name": "r²SCAN", "program": "dft", "known_error": "On oxides and halides in our tests, it missed measured formation enthalpies by 0.07 eV per atom and volumes by 1% on average. Its competing phases and elements may have used one too. Put on one zero, their energies agreed within 0.13 meV per atom in nine of ten, but about one magnetic run in fifty ended in another state."}, "notes": ["A learned potential took the relaxation's first steps, and DFT finished it. No distortion of lower symmetry was looked for, except any that an order of spins or orbitals brings, so the crystal may be unstable against one.", "The values with spin–orbit coupling rest on a further run, with no atom moved. All the others leave it out.", "The hull is built from a list of measured and predicted phases of these elements, in the same method. Most of those were relaxed by a learned potential and then loosely by DFT, which in a few left the potential's cell as it was.", "In our tests the cohesive energies of 22 transition metals missed by 0.4 eV per atom on average, and a compound carries its elements' errors in proportion.", "A label such as Hf1 counts that element's sites, in the structure's order.", "The formation energy is relative to hcp Hf, O₂ molecules and N₂ molecules.", "The relaxed crystal is itself among the listed phases, one from the Materials Project.", "The gap in r²SCAN is typically 20 to 30% too narrow, by our tests."], "values": {"formation_energy_eV_per_atom": -2.962, "energy_above_hull_meV_per_atom": 25, "cohesive_energy_eV_per_atom": 7.61, "band_gap_eV": 3.73, "gap_is_direct": false, "least_direct_gap_eV": 3.88, "density_g_per_cm3": 9.1, "volume_Å3_per_atom": 13.95, "magnetic_order": "none", "formation_energy_with_spin_orbit_eV_per_atom": -2.958, "band_gap_with_spin_orbit_eV": 3.73, "least_direct_gap_with_spin_orbit_eV": 3.87, "dimensions_of_bonding": 3, "is_polar": false, "nearest_neighbours_Å": {"Hf–O": 2.06, "Hf–N": 2.11}, "neighbours": {"Hf1": "4 O (2 at 2.10 and 2 at 2.11 Å) and 2 N at 2.14 Å", "Hf2": "3 O (1 at 2.06, 1 at 2.11 and 1 at 2.31 Å) and 3 N (2 at 2.11 and 1 at 2.19 Å)", "O1": "4 Hf (2 at 2.11 and 2 at 2.31 Å)", "O2": "3 Hf (1 at 2.06, 1 at 2.10 and 1 at 2.11 Å)", "N": "4 Hf (2 at 2.11, 1 at 2.14 and 1 at 2.19 Å)"}, "shortest_distances_of_other_pairs_Å": {"Hf–Hf": 3.24}, "lowest_mixture_of_other_formulas": [{"formula": "Hf2ON2", "space_group": "P1", "share_of_atoms": 0.625, "formation_energy_eV_per_atom": -2.47, "structure_is_from": "the Materials Project"}, {"formula": "HfO2", "space_group": "P2_1/c", "share_of_atoms": 0.375, "formation_energy_eV_per_atom": -3.802, "structure_is_from": "the Materials Project"}], "energy_above_that_mixture_meV_per_atom": 7}, "structure": {"cell": {"a": 4.031, "b": 10.51, "c": 10.535}, "sites": [["Hf", "4c", 0, 0.1918, 0.25], ["Hf", "8f", 0, 0.1438, 0.5571], ["O", "4c", 0, 0.7519, 0.25], ["O", "8f", 0, 0.0436, 0.116], ["N", "8f", 0, 0.3008, 0.0789]], "relaxed_in": "r²SCAN", "before_relaxation": {"source": "a calculated one from the Materials Project", "space_group": "Cmcm", "cell": {"a": 4.019, "b": 10.462, "c": 10.488}, "sites": [["Hf", "4c", 0, 0.1918, 0.25], ["Hf", "8f", 0, 0.1438, 0.5573], ["O", "4c", 0, 0.7517, 0.25], ["O", "8f", 0, 0.0436, 0.116], ["N", "8f", 0, 0.3009, 0.079]]}}, "notes_on_the_results": {"notes": ["Through its 4 O and 2 N, Hf1 shares edges with 6 Hf, and corners with 4 Hf (Hf–O–Hf 145 to 155°). Through its 3 O and 3 N, Hf2 shares edges with 6 Hf, and corners with 4 Hf (Hf–N/O–Hf 123 to 155°).", "The crystal lies 25 meV per atom above another structure of this formula, one from our own calculations in space group Cmc2_1. That structure has a formation energy of −2.988 eV per atom and 13.9 Å³ per atom, and is listed with 16 atoms in its primitive cell. On its own mesh of k-points, that structure's gap is 3.7 eV in r²SCAN.", "No moments survive from a start with parallel spins.", "The band gap is indirect, from Γ to the zone-boundary point k = (0, 1, 0). The least direct gap lies at Γ. Here k is in the reciprocal axes of the conventional cell."]}, "run_times": {"relaxation_and_ground_state": ["The learned potential PET-MAD, first guess at the structure, which DFT may not use (16 atoms): 9 s on 4 vCPUs (AMD EPYC).", "r²SCAN single point, 3 runs (16 atoms): from 8 s (24 k-points) to 16 s (180 k-points) on 4 vCPUs, summing to 33 s.", "r²SCAN relaxation (16 atoms, 48 k-points, 5 steps): 23 s on 4 vCPUs (Intel Xeon Platinum 8488C).", "r²SCAN single point with band energies, 2 runs (16 atoms, 48 k-points): 10 s (bands at 9 k-points) and 15 s (bands at 72 k-points) on 4 vCPUs.", "r²SCAN+SOC single point with band energies (16 atoms, 24 k-points, bands at 11 k-points): 9 s on 16 vCPUs (AMD EPYC).", "Together these used 8.4 vCPU-minutes."]}}